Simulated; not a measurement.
{"material": "A free film of body-centred tetragonal (P4₂/mnm) ZnO with (100) faces, 6 layers of cations thick, at its crystal's own lattice, bare", "series": ["A free film of a compound in the phase body-centred tetragonal (P4₂/mnm) with (100) faces, 6 layers of cations thick, at its crystal's own lattice, bare. What changes is the compound.", "A free film of ZnO, about 1.5 nm thick, at its crystal's own lattice, bare. What changes is the phase and its face.", "A free film of body-centred tetragonal (P4₂/mnm) ZnO with (100) faces, at its crystal's own lattice, bare. What changes is the thickness."], "method": "Plane-wave PAW DFT in VASP 6.6.1, with static nuclei and a 600 eV cutoff, on a neutral periodic film of Zn12O12 with 14 Å of vacuum and a dipole correction. It was cut from the crystal's r²SCAN+rVV10 structure (indexed on a cell of 5.492, 5.492 and 3.254 Å at 90.0°, 90.0° and 90.0°), with a face of 3.254 × 5.492 Å at 90.0°. Energies are on a 3×3 k-mesh that is shifted off Γ. Levels are on a 6×4 one with Γ, which can miss a band's edge, and so are HSE06's energies, as differences from r²SCAN+rVV10's. One-shot HSE06 is HSE06's energy and levels on r²SCAN+rVV10's orbitals, without self-consistency. There is no vibrational energy, substrate or electrode. The learned potential PET-MAD, with an electrostatic term of ours, relaxed 315 arrangements of a face on 2 cuts of the crystal, with the inside held, and then 41 whole films. With its steps, r²SCAN+rVV10 relaxed 1 structure. No larger cell was searched, and no other phase unless the film fell into it. Every atom was free, with no symmetry. The other functionals' values are single points on that structure and on its crystal's. By our own marks, a film keeps its phase if at most a twentieth of its middle layers' bonds break, as few are new, and as vectors they lie within 0.35 Å of the crystal's on average. A bond that moves by over 1.2 Å counts as broken.", "known_errors": ["r²SCAN+rVV10's bare surface energies, as means over Wulff shapes, against 17 measured on oxides, nearly all by calorimetry on powders: 28% off on average (our mark is 25%), and 7 are too large in size; the changes between them are 79% off (mark 50%), and 37 of 49 go the right way. This missed our marks. The measurements disagree too: monoclinic ZrO2 has 3.45 J/m² by its heat of solution (Radha et al., 2009), and 1.93 by that of adsorbing water (Drazin and Castro, 2015).", "r²SCAN+rVV10's shifts of the outer atoms, against 18 from diffraction on TiO2, Al2O3, MgO and ZnO: 64% off on average (our mark is 40%), and 12 are too large in size; 16 of 18 have the right sign. This missed our marks.", "The crystals' ionisation energies in HSE06, one-shot or self-consistent, against 9 from photoemission on oxides and GaN: 7% off on average (our mark is 10%), and 3 are too large in size; the changes between them are 71% off (mark 50%), and 24 of 27 go the right way. This missed our marks.", "A search with twice the effort, from another seed, found a lower form, by over 0.02 J/m², in 0 of 40 bare films that keep their phase. The largest gain was 0.00 J/m², or 0% of their mean surface energy.", "The records give the forms so found, but a film with no such start may have missed as much.", "In PBEsol, Quantum ESPRESSO's energies for each area differ from VASP's by 1.1% on average, in 82 of our bare films.", "On average over the 27 of our bare ZnO films that had both, one-shot HSE06 differs from self-consistent HSE06 by 0.4% in the energy for each area, +0.32 eV (+5.0%) in the ionisation energy and +0.09 eV (+3.4%) in the gap."], "thickness_at_the_crystal's_density_nm": 1.65, "r²SCAN+rVV10_phase": "Of the 24 bonds that its middle has as cut, it has broken 0, and it has made 0 new. As vectors they lie 0.03 Å from the crystal's. The coordination there is 4.0. So it keeps its phase.", "energies": {"about": "The film's energy over that of its crystal, for the area of its two faces, so it's their mean.", "surface_energy_J_per_m2": {"r²SCAN+rVV10": 0.922, "r²SCAN": 0.769, "PBEsol": 0.674, "LDA": 0.779, "one-shot HSE06": 0.67, "spread_as_percent_of_the_main_value": 27}, "the_compound's_usual_phase": "wurtzite (P6₃mc)", "the_film's_energy_over_that_phase's_crystal_meV_per_cation": {"r²SCAN+rVV10": 248.2, "r²SCAN": 208.4, "PBEsol": 187.2, "LDA": 217.9, "one-shot HSE06": 175.3}, "its_own_crystal's_part_of_that_meV_per_cation": {"r²SCAN+rVV10": 76.7, "r²SCAN": 65.5, "PBEsol": 61.9, "LDA": 73.0, "one-shot HSE06": 50.7}}, "r²SCAN+rVV10_stress": {"about": "The film's stress beyond its crystal's, as the mean of its two faces. It's positive where a face would shrink, and x is along the cell's first axis.", "surface_stress_N_per_m": {"xx": -1.05, "yy": -1.26, "xy": 0.0}}, "levels_eV": {"the_top's_vacuum_over_the_bottom's": {"r²SCAN+rVV10": -0.01, "r²SCAN": -0.01, "PBEsol": -0.01, "LDA": -0.01}, "about_the_edges": "Against the vacuum beside each face. The film's own edges are its last filled and first empty levels, wherever in the film they lie. The crystal's edges are those of the bulk, placed by the mean potential at the middle layers' cations, so they leave out surface states and confinement.", "the_film's_own_edges": {"r²SCAN+rVV10": {"top": {"ionisation_energy": 5.84, "electron_affinity": 4.63}, "bottom": {"ionisation_energy": 5.85, "electron_affinity": 4.64}, "gap": 1.21}, "one-shot HSE06": {"top": {"ionisation_energy": 6.94, "electron_affinity": 4.33}, "bottom": {"ionisation_energy": 6.95, "electron_affinity": 4.34}, "gap": 2.61}}, "the_crystal's_edges": {"r²SCAN+rVV10": {"top": {"ionisation_energy": 6.08, "electron_affinity": 4.92}, "bottom": {"ionisation_energy": 6.09, "electron_affinity": 4.93}, "gap": 1.16}, "one-shot HSE06": {"top": {"ionisation_energy": 7.17, "electron_affinity": 4.57}, "bottom": {"ionisation_energy": 7.18, "electron_affinity": 4.57}, "gap": 2.6}}}, "r²SCAN+rVV10_structure": {"about": "Coordinations are Hoppe's effective ones, with their weighted bond lengths. An anion's charge is Bader's, with its hydrogens'. A face's anions are those down to 1.2 Å under its outer layer of cations.", "space_group_within_0.05_A": "P2/m", "its_cut_leaves_two_like_faces": true, "the_crystal": {"coordination": 4.0, "bond_A": 1.966, "bader_charge_e": 1.27, "anions": ["4 O on 4 cations at 1.97 Å, -1.27 e"]}, "layers_of_cations_from_the_top": {"coordination": [3.4, 3.9, 4.0, 4.0, 3.9, 3.4], "bond_A": [1.918, 1.961, 1.965, 1.965, 1.961, 1.919], "bader_charge_e": [1.25, 1.27, 1.27, 1.27, 1.27, 1.25]}, "spacings_between_them_A": [2.62, 2.717, 2.733, 2.716, 2.62], "their_changes_from_the_crystal's_percent": [-4.6, -1.1, -0.5, -1.1, -4.6], "each_face's_anions_and_any_foreign_ones_inside": {"top": ["1 O on 3 cations at 1.88 Å, -1.23 e", "1 O on 4 cations at 1.97 Å, -1.26 e"], "bottom": ["1 O on 3 cations at 1.88 Å, -1.23 e", "1 O on 4 cations at 1.97 Å, -1.26 e"]}, "cell_A": [[3.254, 0.0, 0.0], [0.0, 5.492, 0.0], [0.0, 0.0, 28.3]], "fractional_positions": {"O": "0.4956 0.1851 0.7530; 0.9953 0.6868 0.7283; 0.9953 0.3120 0.6582; 0.4951 0.8135 0.6322; 0.4959 0.1833 0.5616; 0.9958 0.6834 0.5354; 0.9980 0.3155 0.4647; 0.4978 0.8154 0.4385; 0.5005 0.1850 0.3680; 0.0003 0.6863 0.3418; 0.0020 0.3091 0.2719; 0.5019 0.8108 0.2470", "Zn": "0.4953 0.8542 0.7417; 0.9956 0.3238 0.7321; 0.9949 0.6678 0.6557; 0.4952 0.1786 0.6329; 0.4957 0.8203 0.5609; 0.9958 0.3188 0.5358; 0.9977 0.6801 0.4643; 0.4979 0.1786 0.4392; 0.5004 0.8199 0.3671; 0.0005 0.3306 0.3445; 0.0019 0.6720 0.2679; 0.5020 0.1416 0.2585"}}, "run_times": ["a crystal's r²SCAN+rVV10 relaxation in VASP, with steps from PET-MAD (8 atoms): 727 s on 16 vCPUs (AMD EPYC).", "a search of the faces with the learned potential PET-MAD, 3 runs (24 atoms): 52 to 128 s each on 16 vCPUs (AMD EPYC, Intel Xeon).", "a film's r²SCAN+rVV10 relaxation in VASP, with steps from PET-MAD (24 atoms): 644 s on 16 vCPUs (Intel Xeon).", "relaxations with the learned potential PET-MAD (24 atoms): 10 s on 8 vCPUs (AMD EPYC).", "a film's single points in VASP, in r²SCAN+rVV10, r²SCAN, PBEsol and the LDA, with Bader's charges by critic2 (24 atoms): 976 s on 16 vCPUs (Intel Xeon).", "a film's one-shot HSE06 single point in VASP, after one in r²SCAN+rVV10 (24 atoms): 760 s on 16 vCPUs (Intel Xeon).", "a crystal's single points in VASP, in r²SCAN+rVV10, r²SCAN, PBEsol and the LDA, with Bader's charges by critic2, 2 runs (4 to 8 atoms): 258 to 301 s each on 8 vCPUs (AMD EPYC).", "a crystal's one-shot HSE06 single point in VASP, after one in r²SCAN+rVV10, 2 runs (8 atoms): 255 to 351 s each on 16 vCPUs (AMD EPYC).", "a crystal's single points in VASP, in r²SCAN+rVV10, r²SCAN, PBEsol and the LDA, with Bader's charges by critic2 (8 atoms): 472 s on 16 vCPUs (AMD EPYC).", "a crystal's r²SCAN+rVV10 relaxation in VASP, with steps from PET-MAD (4 atoms): 283 s on 8 vCPUs (AMD EPYC).", "a crystal's one-shot HSE06 single point in VASP, after one in r²SCAN+rVV10 (4 atoms): 370 s on 8 vCPUs (AMD EPYC)."]}